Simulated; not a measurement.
{"formula": "MgGaAl6", "space_group": "Amm2", "property": "plasma frequency and Fermi velocity", "method": {"name": "r²SCAN", "program": "The DFT code and BoltzTraP2 26.3.1", "known_error": "In our tests on 28 metals, its plasma frequencies missed the measured ones by 13% in the median and were mostly too high, most of all in the magnets Fe and FeSn, at 1.7 and 2.6 times the measured."}, "notes": ["BoltzTraP2 interpolated the bands from 4513 irreducible k-points. The sums over the Fermi surface are at 300 K, without spin–orbit coupling. The plasma frequency is Drude's, unscreened. All electrons are taken to have one mean free path λ, which isn't calculated. Correlations that make electrons heavier are left out."], "values": {"plasma_frequency_eV": 9.74, "rms_fermi_velocity_1e5_m_per_s": 13.4, "resistivity_times_mean_free_path_1e-16_ohm_m2": 7.26, "lowest_plasma_frequency_eV": 9.63, "highest_plasma_frequency_eV": 9.82, "resistivity_times_mean_free_path_along_best_axis_1e-16_ohm_m2": 7.13, "resistivity_times_mean_free_path_along_worst_axis_1e-16_ohm_m2": 7.42}, "structure": {"cell": {"a": 4.062, "b": 8.113, "c": 8.086}, "sites": [["Mg", "2a", 0, 0, 0], ["Ga", "2b", 0.5, 0, 0.2477], ["Al", "2a", 0, 0, 0.4957], ["Al", "2b", 0.5, 0, 0.7427], ["Al", "4d", 0, 0.2458, 0.7469], ["Al", "4e", 0.5, 0.2437, 0.4951]], "relaxed_in": "r²SCAN", "starting_structure": "a calculated one from the Alexandria database"}, "ground_state": {"method": "r²SCAN", "program": "dft", "energy_above_hull_meV_per_atom": 66, "magnetic_order": "none"}, "notes_on_the_results": {"notes": ["The plasma frequency is 9.82 eV along c, 9.76 along a and 9.63 along b, with a root mean square of 9.74. On their own k-mesh, these sums have 0.34 states per eV and atom at the Fermi level.", "The resistivity times λ is 7.13 × 10⁻¹⁶ Ω m² along a, 7.24 along c and 7.42 along b, with a harmonic mean of 7.26."]}, "run_times": {"this_property": ["r²SCAN single point with band energies (8 atoms, 320 k-points, bands at 97 k-points): 14 s on 4 vCPUs (AMD EPYC).", "r²SCAN single point with band energies, 9 runs (8 atoms, 320 k-points): from 8 s (bands at 258 k-points) to 26 s (bands at 2,256 k-points) on 16 vCPUs (AMD EPYC), summing to 2.1 min.", "BoltzTraP2, band interpolation and Boltzmann transport, 4 runs (8 atoms, 7 bands): from 12 s (97 irreducible k-points) to 25 s (1,727 irreducible k-points) on 4 vCPUs (Intel Xeon), summing to 64 s.", "BoltzTraP2, band interpolation and Boltzmann transport (8 atoms, 7 bands, 4,513 irreducible k-points): 70 s on 32 vCPUs (Intel Xeon).", "Together these used 77 vCPU-minutes."]}}